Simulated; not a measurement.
{"formula": "Sc2N", "space_group": "R-3m", "property": "Bader charges", "method": {"name": "r²SCAN, with Bader's analysis of the density", "program": "our DFT code", "known_error": "In our tests on over 100 crystals, our DFT code's and VASP's mean charges of an element differed by 0.01 e in the median, and by about 0.3 e at most, in perchlorates, where our DFT code's match a calculation with all the electrons."}, "notes": ["A Bader charge is not an oxidation state: in a salt it's usually smaller, and in an alloy it also counts how the atoms share the space.", "Our own script averages the atoms' charges, and gives any maximum of the density on a bond between two like atoms of a non-metal or metalloid to those atoms.", "Electrons between the atoms, as in an electride, count as an atom's unless the density has a maximum there."], "structure": {"cell": {"a": 3.22, "c": 16.001}, "sites": [["Sc", "6c", 0, 0, 0.2572], ["N", "3a", 0, 0, 0]], "relaxed_in": "r²SCAN", "starting_structure": "a calculated one, made by putting other elements into a structure from the Materials Project or the Crystallography Open Database and relaxing it with the learned potential PET-OMat"}, "values": {"mean_charges_e": {"Sc": 1.38, "N": -2.08}, "mean_basin_volumes_Å3": {"Sc": 13.2, "N": 15.2}, "electrons_outside_the_atoms_per_formula_unit": 0.67}, "ground_state": {"method": "r²SCAN", "program": "our DFT code", "energy_above_hull_meV_per_atom": 49, "magnetic_order": "none"}, "notes_on_the_results": {"notes": ["The density has maxima away from the nuclei, whose 0.67 electrons per formula unit belong to no atom.", "The basins leave out 13% of the cell, where the density is under 0.001 electrons per bohr³ or belongs to no atom."]}, "run_times": {"this_property": ["Our DFT code, r²SCAN single point with Bader charges (3 atoms, 5,324 k-points): 12 s on 4 vCPUs (AMD EPYC)."]}}